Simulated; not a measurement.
{"formula": "Ba3MnRu2O9", "space_group": "P-3m1", "property": "electric field gradients and quadrupole couplings", "method": {"name": "r²SCAN+U (U = 1.7 eV on Mn)", "program": "dft", "known_error": "In our tests on 74 crystals, none a known magnet or with a U, 83 quadrupole couplings lay typically 10% from the measured ones, but small ones can be far off, and in four salts with nearly degenerate d orbitals Fe's Mössbauer splittings were mostly 1.6 to 3 times too large."}, "notes": ["The gradients are for atoms at rest. Vzz is the tensor's principal value of largest size. A coupling is the size of eQVzz/h, for the isotope's tabulated quadrupole moment Q (Stone, IAEA, INDC(NDS)-0833, 2021). A site's number counts its element's sites in the structure's order.", "The gradients are those of the magnetic state, whose order, uneven filling of the orbitals or slight distortion can give a site a gradient or an asymmetry that the structure's symmetry forbids. Where it makes a site's atoms differ, the largest is given. An NQR line leaves out the hyperfine field of that order, which would split it.", "The remaining notes are on the crystal's structure and ground state.", "r²SCAN+U can choose the wrong magnetic order, or give one to a crystal that really has none."], "caution": "The crystal's structure or ground state is in some doubt; see the notes after the results.", "structure": {"cell": {"a": 5.725, "c": 7.025}, "sites": [["Ba", "1a", 0, 0, 0], ["Ba", "2d", "1/3", "2/3", 0.3335], ["Mn", "1b", 0, 0, 0.5], ["Ru", "2d", "1/3", "2/3", 0.8316], ["O", "3e", 0.5, 0, 0], ["O", "6i", 0.1744, 0.8256, 0.6782]], "relaxed_in": "r²SCAN+U (U = 1.7 eV on Mn)", "starting_structure": "a calculated one from the Alexandria database"}, "values": {"sites": {"Ba1": {"Vzz_1e21_V_per_m2": -0.095, "asymmetry": 0.0, "isotope": "137Ba", "quadrupole_coupling_size_MHz": 0.545, "highest_NQR_line_MHz": 0.272}, "Ba2": {"Vzz_1e21_V_per_m2": 0.38, "asymmetry": 0.0, "isotope": "137Ba", "quadrupole_coupling_size_MHz": 2.15, "highest_NQR_line_MHz": 1.08}, "Mn": {"Vzz_1e21_V_per_m2": -0.33, "asymmetry": 0.0, "Vzz_axis": "along c", "isotope": "55Mn", "quadrupole_coupling_size_MHz": 2.6, "highest_NQR_line_MHz": 0.779}, "Ru": {"Vzz_1e21_V_per_m2": -0.57, "asymmetry": 0.0, "isotope": "101Ru", "quadrupole_coupling_size_MHz": 6.31, "highest_NQR_line_MHz": 1.89}, "O1": {"Vzz_1e21_V_per_m2": 9.51, "asymmetry": 0.02, "isotope": "17O", "quadrupole_coupling_size_MHz": 5.88, "highest_NQR_line_MHz": 1.76}, "O2": {"Vzz_1e21_V_per_m2": 8.99, "asymmetry": 0.01, "isotope": "17O", "quadrupole_coupling_size_MHz": 5.57, "highest_NQR_line_MHz": 1.67}}}, "ground_state": {"method": "r²SCAN+U", "program": "dft", "energy_above_hull_meV_per_atom": 0, "magnetic_order": "antiferromagnetic"}, "notes_on_the_results": {"notes": ["By Löwdin's projections, Mn's d orbitals hold 5.19 electrons, and dxy + dx²−y² − (dxz + dyz)/2 − dz² is 0.00, with z along the axis of Vzz. These counts move charge from anions to cations, so they compare only between sites with like neighbours, and to about 0.03 electron. A positive imbalance makes Vzz more positive, but uneven p orbitals, which aren't counted, often outweigh it.", "The remaining notes are on the crystal's structure and ground state.", "The crystal has moments on Ru, which has no U, and in our tests on such compounds the gap in r²SCAN+U was typically a third of HSE06's.", "The ground state leaves out spin–orbit coupling, which is strong on Ru, and can change or remove the moments, and with them the order and any gap."]}, "run_times": {"this_property": ["r²SCAN+U single point with electric field gradients (30 atoms, 144 k-points, spin-polarised): 28 s on 16 vCPUs (AMD EPYC).", "r²SCAN+U single point (30 atoms, 144 k-points, spin-polarised): 35 s on 16 vCPUs (AMD EPYC).", "Together these used 17 vCPU-minutes."]}}